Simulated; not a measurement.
{"formula": "Cu6SnWS8", "space_group": "F-43m", "property": "infrared spectrum", "method": {"name": "r²SCAN, from the harmonic vibrations at Γ and the Born charges", "program": "dft", "known_error": "In our tests of r²SCAN on 200 measured infrared and Raman lines of 41 crystals, half of the frequencies were within 1.6% and nine in ten within 7%, soft ones worst, but no intensity was compared with a measurement."}, "notes": ["By symmetry, the optical modes are 3A1 + 3E, seen in Raman spectra alone; 8T2, seen in both Raman and infrared spectra; and 4T1, seen in neither.", "Only a few kinds of bond are examined in naming a mode's motion, so it may also stretch others.", "The lines are at their harmonic, transverse frequencies. Stability away from Γ wasn't calculated. Intensities are areas, averaged over directions and for a mole of the formula as it's written. A relative one has the largest as 100, and is null where symmetry forbids the line. Only the main shares of the kinetic energy are given.", "The values leave out spin–orbit coupling.", "The remaining notes are on the crystal's structure and ground state.", "r²SCAN puts Cu's and Ag's filled d levels too high, so such a compound's gap is typically 0.6 to 1.1 eV too narrow, and can close."], "caution": "The crystal's structure or ground state is in some doubt; see the notes after the results.", "values": {"infrared_active_lines": 8, "strongest_line_cm-1": 329, "its_intensity_km_per_mol": 586, "total_intensity_km_per_mol": 1481, "highest_polar_longitudinal_frequency_cm-1": 429, "lines": [{"frequency_cm-1": 56, "symmetry": "T1", "relative_intensity": null, "raman_active": false, "kinetic_energy": "Cu 78%, S 22%"}, {"frequency_cm-1": 71, "symmetry": "T2", "relative_intensity": 0, "raman_active": true, "kinetic_energy": "Sn 44%, Cu 25%, S 18%"}, {"frequency_cm-1": 84, "symmetry": "T1", "relative_intensity": null, "raman_active": false, "kinetic_energy": "Cu 87%"}, {"frequency_cm-1": 117, "symmetry": "E", "relative_intensity": null, "raman_active": true, "kinetic_energy": "Cu 77%, S 23%"}, {"frequency_cm-1": 125, "symmetry": "T2", "relative_intensity": 0, "raman_active": true, "kinetic_energy": "Cu 90%"}, {"frequency_cm-1": 140, "symmetry": "T2", "relative_intensity": 12, "raman_active": true, "kinetic_energy": "Cu 45%, W 31%"}, {"frequency_cm-1": 169, "symmetry": "T2", "relative_intensity": 0, "raman_active": true, "kinetic_energy": "Cu 75%"}, {"frequency_cm-1": 172, "symmetry": "A1", "relative_intensity": null, "raman_active": true, "kinetic_energy": "Cu 99%"}, {"frequency_cm-1": 233, "symmetry": "T1", "relative_intensity": null, "raman_active": false, "kinetic_energy": "S 81%, Cu 19%", "motion": "stretches Cu–S"}, {"frequency_cm-1": 253, "symmetry": "T2", "relative_intensity": 30, "raman_active": true, "kinetic_energy": "S 78%, Cu 19%", "motion": "stretches Cu–S"}, {"frequency_cm-1": 253, "symmetry": "E", "relative_intensity": null, "raman_active": true, "kinetic_energy": "S 79%, Cu 21%", "motion": "stretches Cu–S"}, {"frequency_cm-1": 274, "symmetry": "T1", "relative_intensity": null, "raman_active": false, "kinetic_energy": "S 83%, Cu 17%", "motion": "stretches Cu–S"}, {"frequency_cm-1": 289, "symmetry": "T2", "relative_intensity": 73, "raman_active": true, "kinetic_energy": "S 92%", "motion": "stretches Cu–S"}, {"frequency_cm-1": 292, "symmetry": "E", "relative_intensity": null, "raman_active": true, "kinetic_energy": "S 98%", "motion": "stretches Cu–S"}, {"frequency_cm-1": 329, "symmetry": "T2", "relative_intensity": 100, "raman_active": true, "kinetic_energy": "S 82%, Sn 18%"}, {"frequency_cm-1": 336, "symmetry": "A1", "relative_intensity": null, "raman_active": true, "kinetic_energy": "S 100%"}, {"frequency_cm-1": 427, "symmetry": "T2", "relative_intensity": 36, "raman_active": true, "kinetic_energy": "S 81%, W 17%", "motion": "stretches W–S"}, {"frequency_cm-1": 439, "symmetry": "A1", "relative_intensity": null, "raman_active": true, "kinetic_energy": "S 99%", "motion": "stretches W–S"}]}, "structure": {"cell": {"a": 10.808}, "sites": [["Cu", "24f", 0.2515, 0, 0], ["Sn", "4c", 0.25, 0.25, 0.25], ["W", "4a", 0, 0, 0], ["S", "16e", 0.3803, 0.3803, 0.3803], ["S", "16e", 0.8795, 0.8795, 0.8795]], "relaxed_in": "r²SCAN", "starting_structure": "a calculated one from the Materials Cloud three-dimensional crystals database, as copied in the data set Massive Atomic Diversity"}, "ground_state": {"method": "r²SCAN", "program": "dft", "energy_above_hull_meV_per_atom": 0, "magnetic_order": "none"}, "notes_on_the_results": {"notes": ["The Born charges, as means over directions and each element's atoms, are 0.67 for Cu, 2.74 for Sn, 0.77 for W and −0.94 for S. A line's dipole needn't follow from the mean Born charges, since their principal values run from 0.25 to 1.20 for Cu and from −2.47 to −0.07 for S. A flat surface's strongest phonon polariton, at which the permittivity is −1, lies at 335 cm⁻¹.", "The remaining notes are on the crystal's structure and ground state.", "Learned potentials relaxed some other structures of this formula and put them higher, and DFT didn't calculate them, so one may still be lower."]}, "run_times": {"this_property": ["r²SCAN DFPT Γ-point phonons, permittivity and Born charges with their ground state (16 atoms, 5×5×5 k-mesh, further k-points of its own for the field's response): 98 s on 16 vCPUs (AMD EPYC)."]}}